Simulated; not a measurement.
{"film": "amorphous InGaZnO₄", "defect": "one added H", "method": "Plane-wave PAW DFT in VASP 6.6.1, with the potentials In_d, Ga_d_GW, Zn, O and H, at 450 eV, in a periodic amorphous cell of about 72 metal atoms, made self-consistent at the one k-point (¼, ¼, ¼). Each run begins with a rough one in PBEsol, which in a charged cell gives a BRMIX warning, as it starts from neutral atoms. Every run is a single point at a structure that r²SCAN relaxed in our DFT code, in a cell that a learned potential had quenched. A defect's structure is a minimum from a search about one site. It needn't be the lowest there, nor its charge the stable one. The cell has one defect for about 100 O, and a uniform background cancels any charge. Its O are matched to the perfect film's by the least movement, which also names any vacant site, and a distance from the defect is from the nearest of that site and its H. The O K edge is the absorption of X-rays by one O's 1s electron, in the dipole approximation, as the mean of three polarisations. The cell is made self-consistent, without spin, with a whole 1s electron or half of one taken from that O and from the cell, in the meta-GGA r²SCAN or LAK. With that density held, the empty levels are found at four special k-points. A line's energy is its level, plus the cost in total energy of the whole hole in the same functional, plus one constant for each method, which puts crystalline ZnO's highest peak at 537.6 eV, the median of seven published spectra, which span 1.1 eV. Lines are Gaussians, 1 eV wide at half height, and there are no vibrations or excitations of a second electron. Everything is for 528 to 548 eV. The edge is where the cross-section first reaches 0.25 Mb, the mean energy is weighted by it, and a peak is a maximum that stands out by 3% of the highest. An initial-state shift is the depth of r²SCAN's 1s level with no hole, less the mean in the perfect cell. For that, the levels of the half of the atoms that lie furthest from the defect are aligned with the perfect cell's. The O is the hydroxyl's, or at a vacancy the one within 4 Å whose level the vacancy changes most, up or down. It's compared with the O at the same site of the perfect film. A film's spectrum would be the mean over all its O. The initial-state shifts aren't corrected for the charged defect's periodic images or background. In, Ga and Zn count as bonded to O within 2.65, 2.35 and 2.5 Å, and to H within 2.45, 2.2 and 2.25, and H to O within 1.3.", "film's_making": "The film is modelled by 8 cubic, periodic and stoichiometric cells of 168 atoms, with no surface and no hydrogen of their own. A learned potential cooled each from a melt, at 10 K/ps from 1,900 to 700 K, at no pressure. r²SCAN relaxed the cells to zero pressure, though a cube keeps a shear stress of about 1 GPa, and aged them: it put a vacancy (neutral, and +2) or a proton at each O, or a hydride beside each metal atom, relaxed, undid that and relaxed again, and kept any form that was over 0.04 eV lower with no O–O or metal–metal bond. A wider search can still find lower ones. A sputtered or ALD film isn't made so, and its structure may differ.", "known_errors": "At three sites in r²SCAN with a whole hole, a 3×3×3 mesh in place of the four k-points changed the cross-section by 1% on average, and moved the edge and peaks by at most 0.1 eV, though a faint peak can come or go. No larger cell was tried, and no second code has repeated a spectrum.", "lab_check": "Six measured peaks of crystalline β-Ga₂O₃, In₂O₃ and Mg(OH)₂ were compared with our nearest ones. On the scale that we had fixed beforehand, from the highest peaks of ZnO and MgO, r²SCAN's with a whole hole were 1.0 eV off on average, or 30% of the peaks' spacing, which misses our bar of 15%. That matched different peaks of MgO, so after seeing the spectra we set the scale here on ZnO alone. On it the miss is 0.5 eV (15%) with a whole hole in either functional, which is no fresh test. Half a hole does as well on the oxides, but gives no separate first peak in the hydroxide. The heights weren't checked, and we found no measured spectrum of a film like these or of a defect.", "series": "O K edges: added H atoms in amorphous InGaZnO₄", "cell": {"name": "cell 2, site 148", "atoms_with_no_defect": "In24 Ga24 Zn24 O96", "side_Å": 12.93, "film's_density_g/cm³": 5.84}, "charge": "+1", "hydrogen_is": "a hydroxyl", "atoms_within_4_Å_of_the_defect_or_described_below,_by_their_numbers_in_this_cell,_xyz_in_Å": "H 168: 0.00 0.00 0.00; O 126: 0.73 0.45 -0.48; O 111: -1.53 -0.90 0.57; Ga 38: 0.45 -0.19 -2.36; O 147: -0.01 -1.94 -1.63; In 20: 1.73 1.28 1.40; O 130: 0.88 -0.27 2.52; Ga 39: -2.76 0.51 0.06; Ga 37: -1.56 -2.32 -0.60; O 167: 0.05 2.40 1.56; Zn 50: 0.50 -2.03 2.11; O 92: -2.12 1.84 -0.96; Zn 59: -0.79 2.94 -0.06; Zn 64: 1.84 -2.47 -1.06; O 135: 2.27 -0.79 -2.29; O 153: 0.04 1.48 -3.04; O 78: 1.10 -3.19 0.61; Ga 33: 3.22 0.52 -1.42; O 79: -2.96 1.00 1.81; O 75: 3.46 1.02 0.34; Zn 63: -2.50 -1.01 2.46; In 3: -1.23 1.79 3.07; Zn 71: -1.95 1.91 -2.86", "about_this_form": ["The film doesn't go back once this defect is undone, so its changes include a lasting rearrangement."], "O": "atom 126", "is": "a hydroxyl's O", "neighbours_(and_how_many_O_each_metal_has)": "Ga at 2.00 Å (5 O), In at 2.28 Å (5 O); H at 0.982 Å", "from_the_defect_Å": 0.98, "in_the_perfect_film": "Ga at 1.84 Å (5 O), Zn at 2.05 Å (6 O), In at 2.09 Å (5 O)", "moved_from_there_Å": 1.53, "initial-state_shift_in_r²SCAN_eV": 0.13, "of_which_the_change_from_the_perfect_film_eV": 0.8, "absorption_in_the_perfect_film": {"cross-section_in_Mb_at_every_0.5_eV_from_528_eV": {"r²SCAN, whole hole": "0.00 0.00 0.00 0.00 0.01 0.04 0.12 0.23 0.35 0.52 0.65 0.76 0.97 1.09 1.02 0.83 0.70 0.63 0.59 0.57 0.54 0.56 0.59 0.60 0.59 0.59 0.54 0.45 0.44 0.47 0.47 0.42 0.39 0.36 0.34 0.34 0.34 0.36 0.41 0.44 0.46", "r²SCAN, half a hole": "0.00 0.00 0.00 0.01 0.03 0.07 0.14 0.25 0.39 0.48 0.54 0.65 0.91 1.16 1.13 0.99 0.86 0.78 0.76 0.70 0.68 0.72 0.72 0.73 0.76 0.74 0.63 0.55 0.56 0.59 0.55 0.50 0.47 0.44 0.42 0.39 0.38 0.41 0.45 0.50 0.54", "LAK, whole hole": "0.00 0.00 0.00 0.00 0.01 0.05 0.13 0.24 0.36 0.54 0.66 0.77 0.93 1.02 0.96 0.81 0.71 0.64 0.58 0.54 0.51 0.53 0.56 0.56 0.56 0.57 0.53 0.44 0.41 0.44 0.46 0.43 0.39 0.36 0.34 0.34 0.34 0.36 0.41 0.44 0.44"}, "peaks_in_eV_(and_Mb)": {"r²SCAN, whole hole": "534.6 (1.09), 539.3 (0.60), 542.7 (0.48)", "r²SCAN, half a hole": "534.7 (1.18), 540.1 (0.77), 542.4 (0.59)", "LAK, whole hole": "534.5 (1.02), 540.5 (0.57), 542.9 (0.46)"}, "edge_eV": {"r²SCAN, whole hole": 531.59, "r²SCAN, half a hole": 531.51, "LAK, whole hole": 531.56}, "mean_energy_eV": {"r²SCAN, whole hole": 538.61, "r²SCAN, half a hole": 538.84, "LAK, whole hole": 538.6}}, "absorption_with_the_defect": {"cross-section_in_Mb_at_every_0.5_eV_from_528_eV": {"r²SCAN, whole hole": "0.00 0.00 0.00 0.00 0.00 0.00 0.00 0.00 0.02 0.07 0.17 0.36 0.59 0.74 0.80 0.76 0.72 0.77 0.99 1.19 1.23 1.17 1.11 1.15 1.07 0.90 0.72 0.58 0.48 0.40 0.39 0.40 0.33 0.29 0.29 0.29 0.29 0.28 0.28 0.28 0.27", "r²SCAN, half a hole": "0.00 0.00 0.00 0.00 0.00 0.00 0.01 0.02 0.05 0.10 0.19 0.32 0.51 0.68 0.68 0.51 0.42 0.47 0.61 0.76 0.88 1.05 1.21 1.42 1.62 1.60 1.31 1.02 0.78 0.64 0.62 0.53 0.43 0.40 0.38 0.38 0.38 0.36 0.33 0.30 0.30", "LAK, whole hole": "0.00 0.00 0.00 0.00 0.00 0.00 0.00 0.00 0.02 0.06 0.16 0.33 0.55 0.72 0.79 0.79 0.76 0.76 0.96 1.18 1.24 1.16 1.03 1.04 1.00 0.87 0.74 0.60 0.50 0.42 0.38 0.40 0.36 0.29 0.28 0.29 0.29 0.29 0.28 0.28 0.27"}, "peaks_in_eV_(and_Mb)": {"r²SCAN, whole hole": "535.0 (0.80), 537.9 (1.23), 539.5 (1.15)", "r²SCAN, half a hole": "534.7 (0.71), 540.2 (1.65)", "LAK, whole hole": "535.3 (0.80), 537.9 (1.24)"}, "edge_eV": {"r²SCAN, whole hole": 533.23, "r²SCAN, half a hole": 533.25, "LAK, whole hole": 533.29}, "mean_energy_eV": {"r²SCAN, whole hole": 539.19, "r²SCAN, half a hole": 539.95, "LAK, whole hole": 539.23}}, "change_from_the_perfect_film_eV": {"edge": {"r²SCAN, whole hole": 1.64, "r²SCAN, half a hole": 1.74, "LAK, whole hole": 1.74}, "mean energy": {"r²SCAN, whole hole": 0.58, "r²SCAN, half a hole": 1.11, "LAK, whole hole": 0.63}}, "run_times": ["r²SCAN ground state, with core levels and field gradients, in VASP, 2 runs (168 to 169 atoms): 575 to 1,333 s each on 16 vCPUs (AMD EPYC, Intel Xeon).", "r²SCAN single point with a core hole, and its absorption at that density, in VASP, 2 runs (168 to 169 atoms): 1,947 to 3,108 s each on 16 vCPUs (AMD EPYC).", "r²SCAN single point with half a core hole, and its absorption at that density, in VASP, 2 runs (168 to 169 atoms): 2,474 to 3,084 s each on 16 vCPUs (AMD EPYC, Intel Xeon).", "LAK single point with a core hole, and its absorption at that density, in VASP, 2 runs (168 to 169 atoms): 2,210 to 2,346 s each on 16 vCPUs (AMD EPYC).", "LAK ground state, with core levels and field gradients, in VASP, 2 runs (168 to 169 atoms): 508 to 1,084 s each on 16 vCPUs (AMD EPYC, Intel Xeon)."]}